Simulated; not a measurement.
{"property": "core-level binding energies and their shifts (XPS)", "surface": "bare Si₀.₅Ge₀.₅(100), with buckled dimers (p(2×2))", "species": "O (oxygen atom), adsorbed whole. It is bonded to 2 Si of the surface. Within the slab 1 Si–Si bond opened.", "structure_from": "r²SCAN+rVV10 in our DFT code relaxed it, after a search with a learned potential. It's the lowest structure found in which the adsorbate stays whole, and its reactions, which may lead lower, weren't searched for. In that functional it lies at -6.67 eV from the clean slab and the free adsorbate.", "series": ["Core levels after adsorption of single atoms on bare Si₀.₅Ge₀.₅(100), with buckled dimers (p(2×2)), changing the element", "Core levels after adsorption of OHx on bare Si₀.₅Ge₀.₅(100), with buckled dimers (p(2×2)), changing the number of H", "Core levels after adsorption of O on the bare (100) faces of group IV, changing the crystal", "Core levels after adsorption of O on Si₀.₅Ge₀.₅(100), changing how the surface is ended"], "slab": "The slab was cut from the bulk crystal, with 7 atomic layers and an H-capped back. The lowest 2 layers and their H are held. Here its cell has 28 Si, 28 Ge, 16 H and O in all, on 1.22 nm², which makes 0.82 of the added species per nm². The alloy is one random arrangement, with each layer half Ge and every dimer Si–Ge, whereas Ge gathers at a real face.", "definition": "A binding energy is the energy that takes one electron out of that atom's core shell, with the other electrons relaxed and the nuclei held, as in the main line of an X-ray photoelectron spectrum (XPS). It counts from the clean face's vacuum level, with the substrate's own lines held where they are on the clean face, as spectra are aligned in practice. A measured spectrum counts from the sample's Fermi level, and so lies several eV lower, so it's the distances between the lines here, the substrate's included, that compare with one. A shift is this line less the other, so that a positive one is a higher binding energy. Its initial-state part is the change in the depth of the shell's Kohn–Sham level without a hole, and its final-state part is the rest, which is negative where the hole is better screened. Satellites, multiplets and vibrations are left out.", "method": "Plane-wave PAW DFT in VASP 6.6.1, in r²SCAN, HSE06 and PBEsol, all on that one structure, with a cutoff of 450 eV, real-space projectors, Gaussian smearing of 0.05 eV, a shifted 2×2 mesh, and the Coulomb kernel cut off across the vacuum. The PAW files are Si_GW, Ge_d, H and O. Each energy is the difference of two self-consistent total energies, with and without the hole (ΔSCF). The hole is spherical and has no spin, and the rest of the core is frozen. The runs have no spin. The electron leaves the slab. Our own classical correction turns the thin slab, with a hole in every cell, into a thick solid with one hole. It treats the hole as a charge in a layered dielectric (after Komsa and Pasquarello, Phys. Rev. Lett. 110, 095505, 2013), whose permittivity is the slab's own answer to a field in r²SCAN. With a hole the bands' fillings are held, with few or no empty bands, so VASP's warnings of too few bands and of their order are expected. The energy is minimised until a step gains under 3 meV, or for at most 16 steps (twice, if those still gain over 30), in PBEsol from the ground state's orbitals, and then in each other functional from the last one's. That aims at the state which grows out of the ground state, though where the hole pulls an empty level down, electrons can drift into it. Ge's 3d shell is in the valence, so a hole in its 3p shell stands in for one in 3d. HSE06 took one point of that mesh, plus r²SCAN's change from there to the whole mesh. Charges are Bader's, from critic2, and count the hole's own. They're only a rough guide to a shift, since a hole makes its atom's basin swell, and the border between two atoms of one element moves easily. So a species' gain of Bader electrons overstates what the hole draws from the slab, most of all where its atom is bonded to the surface. A bond here is a distance within about 0.4 Å of the sum of two covalent radii.", "scale": "The calculation gives only differences, so each functional is made to match one measured line of each element, which no shift depends on: O 1s at 539.9 eV in H2O gas (as given by Ozaki et al., 2016); Si 2p3/2 at 107.1 eV in SiH4 gas (our estimate from the 107.3 eV that Ozaki et al., 2016 give for Si 2p, which we take for the doublet's centre); Ge 3d5/2 at 36.85 eV in GeH4 gas (our estimate from the unresolved doublet's 36.9 eV in Perry and Jolly, 1973, on a later calibration).", "known_errors": "Our lab check was on bare and ended faces of Si, Ge, diamond and SiC, small organic molecules on Si and Ge, and bare III–V faces. r²SCAN missed 31 measured shifts between two lines of one element in one sample by 0.12 eV on average, or 25% of their mean size (HSE06 by 0.12 eV and PBEsol by 0.14 eV), and by 0.6 at most, and had the right sign in 24 of the 25 of 0.2 eV or more. It missed 6 distances between lines of unlike elements by 0.17 eV on average, or 0.06% (HSE06 by 0.16 eV and PBEsol by 0.24 eV), and by 0.3 at most. In a change of those from one species or surface to another it missed by 0.23 eV, or 25% of the changes' mean size. That met our own marks. On the molecules by which we chose the PAW files, r²SCAN's shifts differed on average from those of all-electron PySCF, whose whole core relaxes, by 0.03 eV for O (2%; 8 molecules; 0.05 eV in the final-state part alone), 0.18 eV for Si (7%; 6 molecules; 0.11 eV in the final-state part alone) and 0.04 eV for Ge (1%; 5 molecules; 0.10 eV in the final-state part alone). In tests on a few insulators and semiconductors, a line moved by 0.03 eV on average and 0.16 at most with the holes twice as far apart, at the same coverage (21 holes, in PBEsol); by 0.03 eV on average and 0.10 at most with a thicker slab (9 holes, in PBEsol); by 0.01 eV on average and 0.08 at most with a finer k-mesh (15 holes, in PBEsol); by 0.03 eV on average and 0.13 at most with a cutoff of 600 eV and exact projectors (9 holes, in r²SCAN). Between our thin slabs of one compound, the distance of the substrate's own lines from each other varies by up to about 0.4 eV (0.7 in SrTiO₃). No shift of a surface species from a free molecule was checked against measurements, and such a one also has the error of the face's vacuum level. The lines are for this coverage, and include the field of the species in the other cells. In three PBEsol tests outside metals, a quarter of the coverage moved a line by 0.14 to 0.37 eV, or 14 to 27% of the species' change to the vacuum level. A line also depends on its structure: bonds 0.02 Å shorter moved one molecule's Hf 4f by 0.22 eV.", "substrate": {"about": "Its own lines are of a hole on one atom near the clean slab's middle, which is only 4 Å under its outermost atoms, moved by their initial-state shifts to the mean of that element's atoms there.", "binding_energy_eV": {"Si 2p3/2": {"r²SCAN": 104.21, "HSE06": 104.23, "PBEsol": 104.29}, "Ge 3d5/2": {"r²SCAN": 33.92, "HSE06": 33.94, "PBEsol": 33.93}}, "standard_deviation_of_those_atoms'_levels_in_r²SCAN_eV": {"Si": 0.13, "Ge": 0.08}, "electronic_permittivity_in_the_slab's_middle_in_r²SCAN": 14.5, "change_of_the_vacuum_level_from_the_clean_face's_in_r²SCAN_eV": 0.0}, "lines": [{"line": "O 1s", "atom": "O1", "which_is": "O, bonded to 2 Si of the surface", "atoms_like_it_with_itself": 1, "bond_lengths_ang": {"surface Si": [1.62, 1.68]}, "height_over_the_clean_face's_outermost_heavy_atom_ang": -0.6, "binding_energy_eV": {"r²SCAN": 536.12, "HSE06": 536.0, "PBEsol": 536.09}, "shifts": [{"from": "free H2O's O bonded to 2 H", "eV": {"r²SCAN": -3.78, "HSE06": -3.9, "PBEsol": -3.81}, "initial-state_part_in_r²SCAN_eV": 0.83, "final-state_part_in_r²SCAN_eV": -4.61}], "in_r²SCAN": {"bader_charge_without_and_with_the_hole_e": [-1.64, -0.99], "species'_gain_of_bader_electrons_with_the_hole": 0.35, "correction_for_the_hole's_images_already_included_eV": 2.16}}, {"line": "Si 2p3/2", "atom": "Si2", "which_is": "surface Si bonded to 3 Ge, and to O of the species", "atoms_like_it_with_itself": 1, "bond_lengths_ang": {"Ge": [2.39, 2.41, 2.42], "species O": [1.68]}, "height_over_the_clean_face's_outermost_heavy_atom_ang": -1.6, "binding_energy_eV": {"r²SCAN": 104.93, "HSE06": 104.94, "PBEsol": 104.94}, "shifts": [{"from": "the substrate's own line", "eV": {"r²SCAN": 0.72, "HSE06": 0.71, "PBEsol": 0.65}, "initial-state_part_in_r²SCAN_eV": 0.54, "final-state_part_in_r²SCAN_eV": 0.18}], "in_r²SCAN": {"bader_charge_without_and_with_the_hole_e": [1.06, 0.36], "correction_for_the_hole's_images_already_included_eV": 2.12}}, {"line": "Si 2p3/2", "atom": "Si3", "which_is": "surface Si bonded to Si and Ge, and to O of the species", "atoms_like_it_with_itself": 1, "bond_lengths_ang": {"Si": [2.31], "Ge": [2.4], "species O": [1.62]}, "height_over_the_clean_face's_outermost_heavy_atom_ang": -0.7, "doubt": "Its energy was slow to settle, probably as electrons drifted into a level that the hole pulls down. So every functional's value may include some or all of that transfer, and a measured line may be split, or lie higher. ", "binding_energy_eV": {"r²SCAN": 105.31, "HSE06": 105.45, "PBEsol": 105.27}, "shifts": [{"from": "the substrate's own line", "eV": {"r²SCAN": 1.1, "HSE06": 1.22, "PBEsol": 0.98}, "initial-state_part_in_r²SCAN_eV": 0.97, "final-state_part_in_r²SCAN_eV": 0.13}], "in_r²SCAN": {"bader_charge_without_and_with_the_hole_e": [0.77, 0.31], "correction_for_the_hole's_images_already_included_eV": 2.14}}], "agreement_of_the_functionals": {"shifts_whose_sign_they_agree_on": 3, "shifts_whose_sign_they_disagree_on": 0, "their_mean_span": "0.15 eV, or 8% of the shifts' mean size"}, "clean_face's_top_atoms'_binding_energies_in_r²SCAN_eV": ["Si bonded to 3 Ge, 0.9 Å deep: 104.36", "Si bonded to Si and 2 Ge, 0.9 Å deep: 104.31", "Si bonded to 2 Si and Ge, 0.9 Å deep: 104.28", "Si bonded to Si and 3 Ge, 1.6 Å deep: 104.17"], "structure": {"about": "In Å, with z along the outward normal. The atoms with lines are numbered, and the rest of the species and the slab's nearest atoms follow.", "cell_ang": [[11.067, 0.0, 0.0], [0.0, 11.067, 0.0], [0.0, 0.0, 20.0]], "atoms": ["O1 0.00 0.00 0.00", "Si2 -1.03 -0.85 -1.03", "Si3 1.59 0.26 -0.16", "Si 2.16 2.27 -1.15", "Ge 0.44 -1.91 -2.59", "Ge 3.14 -1.44 0.55", "Ge -2.23 0.78 -2.34", "Ge -1.99 -2.47 0.49", "Si 3.30 0.81 -2.64", "Si -0.20 -3.91 -0.31", "Si 4.64 -0.47 -1.17", "Ge 1.93 -3.10 -0.96", "Si -3.53 -3.38 -1.18"]}, "run_times": ["the ground state of a slab in VASP, in PBEsol and then r²SCAN, with its answer to a field (73 atoms): 716 s on 16 vCPUs (AMD EPYC).", "the ground state of a slab in VASP, in PBEsol and then r²SCAN and then HSE06 (73 atoms): 984 s on 16 vCPUs (Intel Xeon).", "a core hole of a slab in VASP, in PBEsol and then r²SCAN, 3 runs (73 atoms): 322 to 500 s each on 16 vCPUs (AMD EPYC, Intel Xeon).", "a core hole of a slab in VASP, in PBEsol and then r²SCAN and then HSE06, 3 runs (73 atoms): 773 to 1,001 s each on 16 vCPUs (AMD EPYC)."]}